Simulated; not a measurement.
{"formula": "Rb2UCl5", "space_group": "Pnma", "property": "refractive index and optical absorption", "method": {"name": "r²SCAN+U by independent particles, moved to HSE06's gap, without excitons, local fields, phonons or spin–orbit coupling", "program": "dft", "known_error": "We have no test on magnets, and in our tests on 54 other crystals with direct gaps over 1.2 eV, it missed the refractive index measured below the gap by 3% on average."}, "notes": ["Spin–orbit coupling, which is left out, splits a partly filled f shell, and may change the gap and this spectrum markedly.", "The onsets share the error of HSE06's gap. We have no test on such magnets, and in our tests on four magnetic dioxides of actinides HSE06 missed the measured gap by 0.3 eV on average.", "The remaining notes are on the crystal's structure and ground state.", "The ground state's moments on uranium are the spins alone, without the orbital moments that spin–orbit coupling brings. The real moments on uranium, and their order, may be quite different, or they may vanish.", "In our tests on UO₂, CeO₂ and CeF₃, the gap in r²SCAN+U was about 1 to 3 eV too narrow (against the measured gaps in Chen and Kaltsoyannis, J. Phys. Chem. C 126, 11426, 2022; Lukens et al., Chemical Science, 2023; and Itoh et al., Journal of Luminescence, 2009).", "With spin–orbit coupling a gap in r²SCAN+U is usually too narrow, so it needn't be nearer the real one than the gap without.", "r²SCAN+U can choose the wrong magnetic order, or give one to a crystal that really has none."], "caution": "The crystal's structure or ground state is in some doubt; see the notes after the results.", "structure": {"cell": {"a": 13.232, "b": 9.002, "c": 8.231}, "sites": [["Rb", "8d", 0.1711, 0.0058, 0.0532], ["U", "4c", 0.0039, 0.25, 0.5714], ["Cl", "4c", 0.0089, 0.25, 0.9142], ["Cl", "4c", 0.1781, 0.25, 0.3779], ["Cl", "4c", 0.2991, 0.25, 0.8399], ["Cl", "8d", 0.0763, 0.5419, 0.6614]], "relaxed_in": "r²SCAN+U (U = 1 eV on uranium)", "starting_structure": "a calculated one from the Materials Project"}, "values": {"refractive_index_at_long_wavelengths": 1.72, "electronic_permittivity": 2.96, "refractive_index_at_589_nm": 1.75, "refractive_index_at_589_nm_by_polarisation": {"along a": 1.74, "along b": 1.77, "along c": 1.75}, "birefringence_at_long_wavelengths": 0.017, "birefringence_at_589_nm": 0.026, "abbe_number": 26, "onset_of_direct_absorption_at_1_per_μm_eV": 3.29, "onset_above_band_gap_eV": 0.0, "onset_of_direct_absorption_at_10_per_μm_eV": 3.87, "direct_absorption_at_589_nm_per_μm": 0, "efficiency_of_an_ideal_solar_cell_0.5_μm_thick_by_direct_absorption_percent": 2.2}, "ground_state": {"method": "r²SCAN+U", "program": "dft", "energy_above_hull_meV_per_atom": 0, "magnetic_order": "ferromagnetic", "kind_of_order_is_decided_in_this_method": false}, "notes_on_the_results": {"notes": ["Every transition is moved up by 0.86 eV, which makes the least direct gap 3.29 eV, as in HSE06. That is also its band gap.", "The transition across r²SCAN+U's least direct gap, at Γ, is weak: its Kane energy 2|p|²/m is 0.02 eV, as a mean over polarisations (0.00 along a, 0.02 along b and 0.05 along c). Several states lie at each end, and the Kane energy is summed over those at one end. No transition at that point up to 3.0 eV higher has a mean Kane energy of 1 eV.", "Some polarisation reaches 1 per μm at 3.29 eV, and at 3.43 eV all of them do, a spread of 0.14 eV. By axis, it is first reached at 3.43 eV along a, 3.29 eV along b and 3.29 eV along c.", "Up to 10 eV, the mean ε₂, smoothed, has peaks of 0.83 at 3.9 eV and 0.29 at 5.9 eV.", "In a magnet one shift for all transitions is crude, and those within an ion's own shell, which colour many such crystals, are missing. With uranium, spin–orbit coupling could lower the edge by anything from almost nothing to about 1.2 eV, depending on which states form it. If p, d or f levels of uranium form a band edge, spin–orbit coupling mixes them, which can brighten a weak or forbidden transition, though not one that parity forbids, and can shrink the spread between polarisations. r²SCAN+U misplaces the f levels of uranium, so the transitions from or to them are unreliable.", "The remaining notes are on the crystal's structure and ground state.", "The magnetic order is undecided, since the lowest states are too close to rank with confidence.", "The ground state's band edges weren't searched for again with spin–orbit coupling, so its gap with that may be too wide."]}, "run_times": {"this_property": ["HSE06 single point with band energies, 2 runs (32 atoms, 8 k-points, bands at 4 k-points, spin-polarised): 14 to 21 min each on 32 vCPUs (AMD EPYC).", "PBEsol+U single point, 2 runs (32 atoms, 4 k-points, spin-polarised): 45 s to 1.8 min each on 4 vCPUs (AMD EPYC).", "PBEsol+U search for the lowest filling of the orbitals (32 atoms, 4 k-points, spin-polarised, light settings): 11 min on 4 vCPUs (AMD EPYC).", "r²SCAN+U single point with independent-particle optics, 2 runs (32 atoms, 36 k-points, spin-polarised): 2.9 min (1 k-point for the optics, 108 empty bands) and 47 min (218 empty bands) on 16 vCPUs (AMD EPYC).", "Together these used 33 vCPU-hours."]}}